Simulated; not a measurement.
{"formula": "TiSnO3", "space_group": "P2_1/m", "property": "Seebeck coefficient against doping and temperature", "of": {"carriers": "electrons"}, "method": {"name": "Boltzmann equation at a constant relaxation time, on HSE06's bands with spin–orbit coupling, as our own script fitted them to its levels and r²SCAN's", "program": "The DFT code and BoltzTraP2 26.3.1", "known_error": "In our only tests with gaps over 1 eV in r²SCAN, on three oxides and TiCoSb, whose gaps reach 2.2 eV, it fell short of all 14 measured coefficients, typically by a third."}, "notes": ["BoltzTraP2 interpolated the bands from 404 k-points that symmetry leaves distinct, and misses further points near the edges by about 1 meV.", "Each mass is that of one parabolic band with as many electrons and the same conductivity or Seebeck coefficient.", "The values without an axis are for grains of all orientations side by side. In so low a symmetry the axes are the conductivity's principal ones, which are found anew at each doping and temperature.", "While one sign of carrier conducts, the coefficient depends on how the relaxation time changes with energy, and not on its length. The second set of values has scattering in proportion to the density of states, which in doped crystals missed measurements by more, nearly always falling short, and sometimes had the wrong sign.", "Doping only moves the Fermi level in the static crystal's bands, which is crude at 10²¹ per cm³. Phonon drag and polarons are left out, and whether the crystal can be so doped or so heated isn't calculated.", "The remaining notes are on the crystal's structure and ground state.", "The gap in r²SCAN+rVV10 is typically 20 to 30% too narrow, by our tests."], "caution": "Some of these results are doubtful; see the notes after them.", "values": {"net_doping_per_cm3": [1e+18, 1e+19, 1e+20, 1e+21], "seebeck_coefficient_microvolt_per_K": {"300 K": [-714, -516, -321, -152], "600 K": [-811, -613, -415, -223], "900 K": [-848, -650, -452, -255]}, "seebeck_coefficient_with_scattering_by_density_of_states_microvolt_per_K": {"300 K": [-641, -443, -251, -93], "600 K": [-745, -547, -350, -166], "900 K": [-801, -603, -405, -213]}, "seebeck_coefficient_by_axis_microvolt_per_K": {"best conducting": {"300 K": [-716, -518, -324, -152], "600 K": [-810, -612, -414, -221], "900 K": [-847, -649, -450, -253]}, "second": {"300 K": [-697, -499, -304, -132], "600 K": [-793, -595, -398, -208], "900 K": [-835, -636, -438, -243]}, "third": {"300 K": [-765, -568, -375, -208], "600 K": [-857, -658, -460, -261], "900 K": [-879, -681, -482, -282]}}, "conductivity_over_relaxation_time_1e18_per_ohm_m_s": {"300 K": [0.008, 0.08, 0.8, 7.7], "600 K": [0.0073, 0.073, 0.73, 7.1], "900 K": [0.0064, 0.064, 0.63, 6.2]}, "conductivity_over_relaxation_time_by_axis_1e18_per_ohm_m_s": {"best conducting": {"300 K": [0.014, 0.14, 1.4, 14], "600 K": [0.013, 0.13, 1.3, 12], "900 K": [0.011, 0.11, 1.1, 11]}, "second": {"300 K": [0.0083, 0.083, 0.81, 7.2], "600 K": [0.0065, 0.065, 0.64, 6.0], "900 K": [0.0052, 0.052, 0.52, 4.9]}, "third": {"300 K": [0.002, 0.02, 0.2, 2.5], "600 K": [0.0028, 0.028, 0.28, 3.0], "900 K": [0.0029, 0.029, 0.29, 2.9]}}, "fermi_level_above_the_conduction_band_bottom_eV": {"300 K": [-0.15, -0.09, -0.02, 0.06], "600 K": [-0.35, -0.23, -0.12, 0.02], "900 K": [-0.59, -0.41, -0.23, -0.04]}, "conductivity_mass_in_electron_masses": {"300 K": [3.5, 3.5, 3.5, 3.6], "600 K": [3.8, 3.8, 3.9, 3.9], "900 K": [4.4, 4.4, 4.4, 4.6]}, "seebeck_mass_in_electron_masses": {"300 K": [5.5, 5.5, 5.6, 6.2], "600 K": [5.8, 5.9, 5.9, 5.9], "900 K": [5.2, 5.2, 5.2, 5.1]}, "highest_power_factor_over_relaxation_time_1e10_W_per_m_K2_s": {"300 K": 18, "600 K": 36, "900 K": 40}, "doping_at_that_power_factor_per_cm3": {"300 K": 1e+21, "600 K": 1e+21, "900 K": 1e+21}, "seebeck_coefficient_at_that_power_factor_microvolt_per_K": {"300 K": -152, "600 K": -223, "900 K": -255}, "gap_of_these_bands_eV": 3.08}, "structure": {"cell": {"a": 6.151, "b": 3.658, "c": 6.702, "beta": 111.4}, "sites": [["Ti", "2e", 0.0178, 0.25, 0.1936], ["Sn", "2e", 0.4196, 0.25, 0.7225], ["O", "2e", 0.0532, 0.25, 0.902], ["O", "2e", 0.3091, 0.25, 0.3865], ["O", "2e", 0.8059, 0.25, 0.3269]], "relaxed_in": "r²SCAN+rVV10", "starting_structure": "a calculated one from the Alexandria database"}, "ground_state": {"method": "r²SCAN+rVV10", "program": "dft", "energy_above_hull_meV_per_atom": 68, "magnetic_order": "none"}, "notes_on_the_results": {"notes": ["The bands are r²SCAN's, corrected by a fit to HSE06's own levels at 45 k-points. Near the edges the fit misses a point that is left out of it by about 6 meV, on average.", "The bands have a gap of 3.08 eV, against a gap of 2.22 eV in r²SCAN with spin–orbit coupling.", "Within 0.3 eV of their bottom, the conduction bands have minima at the zone-boundary point k = (0.5, 0, −0.5) (one valley), at the zone-boundary point k = (0.5, 0.5, −0.5) (one valley, shared by 2 bands, 0.10 eV higher), at the zone-boundary point k = (0.5, 0, 0) (one valley, 0.26 eV higher) and at the zone-boundary point k = (0.5, 0, 0) (one valley, 0.28 eV higher). Here k is in the reciprocal axes of the conventional cell. Valleys with a barrier of under 15 meV between them count as one.", "The highest power factor is sought among the dopings of 10¹⁷ to 10²¹ per cm³ that give the coefficient the carriers' own sign, and leave the Fermi level within 0.5 eV of the gap. At 300, 600 and 900 K it is still rising at one of those limits.", "The remaining notes are on the crystal's structure and ground state.", "Another structure of this formula, one from the Materials Project in space group R-3, lies 41 meV per atom below the crystal."]}, "run_times": {"this_property": ["r²SCAN single point, 2 runs (10 atoms): 5 s (80 k-points) and 7 s (270 k-points) on 4 vCPUs (AMD EPYC).", "r²SCAN single point with band energies, 2 runs (10 atoms, 80 k-points): 5 s (bands at 19 k-points) and 9 s (bands at 138 k-points) on 4 vCPUs (AMD EPYC).", "r²SCAN+SOC single point with band energies, 7 runs (10 atoms, 80 k-points): from 8 s (bands at 15 k-points) to 20 s (bands at 126 k-points) on 16 vCPUs (AMD EPYC), summing to 96 s.", "Gaussian-process model of a hybrid's correction to the bands, 3 runs: 2 s each on 4 vCPUs (Intel Xeon), summing to 6 s.", "HSE06+SOC single point with band energies, 2 runs (10 atoms, 45 k-points, light settings): 62 s (bands at 18 k-points) and 68 s (bands at 12 k-points) on 16 vCPUs (AMD EPYC).", "BoltzTraP2, band interpolation and Boltzmann transport (10 atoms, 8 bands, 404 irreducible k-points): 8 s on 4 vCPUs (Intel Xeon).", "BoltzTraP2, band interpolation and search for valleys (10 atoms, 8 bands, 404 irreducible k-points): 5 s on 4 vCPUs (Intel Xeon).", "Together these used 63 vCPU-minutes."]}}